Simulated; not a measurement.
{"fragment": "Ti(CH3CH(CH3)OH)(CH3CH(CH3)O)3(NH)", "formula": "TiC12H30NO4", "face": "TiN(100)", "about": "Part of a network of reactions for the thermal atomic layer deposition of TiN on itself. The slab was cut from the crystal at rev-vdW-DF2's lattice (a = 4.230 Å), and is 6.4 Å thick, with its lowest 50% of atoms held and N and Ti outermost. In rev-vdW-DF2 it had the lowest surface energy of 6 endings with the film's own formula, of 6 low-index faces that aren't polar, each in its smallest cell. In rev-vdW-DF2's tests of this slab with Cl, CO and an adatom, a finer k-mesh than the energies' moved an energy of adsorption by up to 0.03 eV (1.4%), a wider cell (where the site was the same) by 0.010 eV (0.5%), and more held layers by 0.12 eV (6.2%), where the percentages are of those energies' mean size. Its low work function can bring the program's warning of density in the vacuum, but 7.5 Å more vacuum moved the energies of NH₃, NH₂ and Br by under 0.001 eV (0.1% of their binding). Vibrations are taken on a rigid slab, so by the reduced mass the stretch of a bond to one of its N, other than H's, can be a quarter or more too low.", "method": "Plane-wave PAW DFT. rev-vdW-DF2 made the structures and vibrations, from starts that learned potentials proposed, and r²SCAN+rVV10, optB88-vdW and RPBE are single points on those structures. optB88-vdW is close kin to rev-vdW-DF2, so their agreement shows little, and RPBE has no dispersion, so it binds large fragments too weakly. A star marks what is adsorbed. Each fragment is alone in its cell on a clean face, where a film that grows is crowded and rough. Energies are electronic, with no zero-point energy unless they say so. The slab is Ti60N60, with its lowest 60 atoms held, in a cell of 1.34 nm² by 27.5 Å, with a dipole correction. Its k-mesh is 2×2 shifted for structures and 2×2 shifted for energies, which are extrapolated from a Gaussian smearing of 0.2 eV. Each energy had a search for lower electronic states. rev-vdW-DF2's also tested for a magnet, and the other methods have spin only where it found one. Free molecules and solids were relaxed in rev-vdW-DF2 too, in cells and meshes of their own, and each method has one cutoff for them and the slab. Atoms count as bonded within 1.22 times the sum of their covalent radii plus 0.1 Å, and hollows of different stacking aren't told apart. Wavenumbers are with the slab held still, so by the reduced mass the stretch of a bond to one of its atoms is too low, by up to about half where that atom is much the lighter.", "search": "The learned potential PET-MAD relaxed 112 starts, which were made by docking it at random sites. It then tried 96 changes to the lowest. Another learned potential relaxed 144 more starts. DFT relaxed 4 of the proposed structures.", "known_errors": ["Against 9 binding energies of H, O and small molecules on Ru, Rh and Ir, derived from measurements, the mean absolute error was 0.33 eV (29% of the mean size) in rev-vdW-DF2, 0.49 (43%) in r²SCAN+rVV10, 0.33 (29%) in optB88-vdW and 0.29 (25%) in RPBE. In rev-vdW-DF2, all of them were too strong. RPBE's error is mostly that of NH₃ and two alkanes, which it binds too weakly or not at all. In rev-vdW-DF2, 7 differences between them of over 0.2 eV (0.61 on average) were 25% off, and 100% had the right sign. So rev-vdW-DF2 missed our pass mark (0.2 eV and 25%, with differences under 50% off and 85% right in sign). Trends between faces are barely tested. No measured case had a halogen, a precursor or a large ligand, or was on Mo or a compound.", "In all 26 whole reactions that were checked against tabulated enthalpies (of metal halides, carbonyls and RuO₄), all four methods put the way from the gaseous precursor to the film too far uphill, by a mean 1.6 to 1.9 eV a molecule (47% to 57% of the mean size). Their spread doesn't show this error, and how it's shared among the steps is unknown.", "A random 75 early fragments were searched again, about three times as hard and from another seed. In rev-vdW-DF2 that found a state over 0.1 eV lower (3% of a mean formation energy) in 6 of them, by at most 0.8 eV. The larger ones among them had had about 50 to 65 starts on PET-MAD, where later ones have 112."], "first_starts_that_became_something_else_on_PET-MAD": {"Ti(CH3CH(CH3)O)3(NH)* + CH3CH(CH3)OH*": 44, "Ti(CH3CH(CH3)O)4(NH2)*": 10, "Ti(CH3CH(CH3)OH)(CH3CH(CH3)O)3* + NH*": 1}, "formation_energy_eV": {"reaction": "Ti(solid) + 12 CH4(g) + 4 H2O(g) + NH3(g) → Ti(CH3CH(CH3)OH)(CH3CH(CH3)O)3(NH)* + 14.5 H2(g)", "rev-vdW-DF2": 0.95, "r²SCAN+rVV10": 1.05, "optB88-vdW": 0.0, "RPBE": 7.19, "range": "7.19 eV, 313% of their mean size (1.05 eV without RPBE)", "signs": "too near zero to tell"}, "in_rev-vdW-DF2": {"bonded": "Ti to 1 N and 4 Ti; O to 1 Ti (×3); N to 1 Ti", "bonds_to_the_slab_Å": {"Ti1–N(s)": [2.13], "Ti1–Ti(s)": [2.88, 3.08, 3.19, 3.42], "O12–Ti(s)": [2.25], "O24–Ti(s)": [2.12], "O35–Ti(s)": [2.08], "N47–Ti(s)": [2.05]}, "own_bonds_Å": {"C2–C6": 1.52, "C6–C8": 1.52, "Ti1–O12": 2.52, "C6–O12": 1.46, "C14–C18": 1.53, "C18–C20": 1.53, "Ti1–O24": 2.11, "C18–O24": 1.44, "C25–C29": 1.53, "C29–C31": 1.53, "Ti1–O35": 2.03, "C29–O35": 1.43, "C36–C40": 1.53, "C40–C42": 1.53, "Ti1–O46": 1.88, "C40–O46": 1.41, "Ti1–N47": 1.82}, "bader_charge_e": -0.91, "bader_charges_e": {"Ti1": 2.03, "C2": 0.01, "C6": 0.45, "C8": 0.01, "O12": -1.15, "C14": 0.01, "C18": 0.52, "C20": 0.01, "O24": -1.18, "C25": 0.01, "C29": 0.53, "C31": 0.01, "O35": -1.16, "C36": 0.03, "C40": 0.58, "C42": 0.02, "O46": -1.13, "N47": -1.26}, "work_function_eV": {"clean": 3.18, "with_it": 2.7}, "d_band_centre_of_the_bonded_atoms_when_clean_eV": 0.79, "largest_move_of_a_slab_atom_Å": 0.21, "wavenumbers_cm-1": "45 52 55 60 62 64 78 83 89 100 107 115 122 132 146 154 159 167 172 189 195 218 226 230 232 235 242 255 265 277 285 300 312 316 341 359 366 388 393 399 418 434 441 446 448 470 492 529 535 544 604 709 758 793 808 810 826 881 885 887 900 902 902 907 912 920 922 926 981 1090 1092 1099 1104 1107 1109 1112 1128 1141 1143 1146 1153 1281 1305 1310 1310 1314 1317 1319 1322 1323 1326 1333 1335 1338 1339 1354 1355 1388 1411 1413 1422 1425 1426 1430 1430 1434 1435 1438 1442 1445 1451 1451 1457 1462 2806 2865 2882 2909 2919 2921 2924 2933 2934 2938 2942 2945 2964 2970 2987 2989 2989 2996 2997 2999 3006 3007 3009 3015 3016 3016 3018 3034 3121 3421", "poses_and_their_eV_above_it_on_the_structures_mesh": [["Ti to 1 N and 4 Ti; O to 1 Ti (×3); N to 1 Ti", 0.0], ["Ti to 1 N and 4 Ti; O to 1 Ti (×3); N to 1 Ti", 0.02], ["Ti to 1 N and 4 Ti; O to 1 Ti (×3); N to 1 Ti", 0.07], ["Ti to 1 N and 4 Ti; O to 1 Ti (×3); N to 1 Ti", 0.23]], "structure_Å": "Ti1 0.00 0.00 2.24; C2 -4.40 1.28 3.44; H3 -4.50 0.20 3.59; H4 -4.84 1.79 4.31; H5 -4.98 1.57 2.55; C6 -2.94 1.69 3.29; H7 -2.36 1.38 4.18; C8 -2.76 3.18 3.06; H9 -3.49 3.55 2.33; H10 -2.92 3.72 4.00; H11 -1.74 3.39 2.71; O12 -2.33 0.97 2.17; H13 -2.45 -0.02 2.27; C14 -3.19 -2.83 3.24; H15 -3.49 -3.40 2.34; H16 -3.38 -3.47 4.11; H17 -3.82 -1.94 3.32; C18 -1.71 -2.45 3.16; H19 -1.44 -1.94 4.10; C20 -0.81 -3.68 3.04; H21 -1.19 -4.37 2.26; H22 0.22 -3.37 2.79; H23 -0.79 -4.25 3.98; O24 -1.48 -1.51 2.11; C25 1.14 3.97 3.29; H26 1.73 4.42 4.11; H27 1.36 4.54 2.37; H28 0.08 4.09 3.54; C29 1.51 2.50 3.12; H30 1.25 1.98 4.06; C31 3.02 2.32 2.90; H32 3.57 2.52 3.83; H33 3.23 1.29 2.57; H34 3.40 3.05 2.16; O35 0.73 1.88 2.10; C36 -0.23 0.98 6.35; H37 -0.05 0.72 7.41; H38 -1.28 1.29 6.24; H39 0.41 1.84 6.10; C40 0.08 -0.20 5.44; H41 -0.57 -1.05 5.76; C42 1.53 -0.66 5.57; H43 1.77 -0.93 6.61; H44 2.22 0.14 5.25; H45 1.72 -1.54 4.94; O46 -0.23 0.11 4.10; N47 1.52 -0.99 2.09; H48 2.25 -1.41 2.66; Ti(s) -1.44 -1.75 0.00; Ti(s) 0.79 1.98 0.02; Ti(s) 1.55 -1.02 0.04; Ti(s) -2.19 1.24 -0.06; N(s) -0.31 0.11 0.14"}, "run_times": ["a search for a fragment's poses with the learned potential PET-MAD (168 atoms): 2,425 s on 16 vCPUs (AMD EPYC).", "relaxations with a learned potential, and not DFT (168 atoms): 63 s on one shared H100.", "rev-vdW-DF2 relaxation of a slab, 5 runs (120 to 168 atoms): 53 to 1,996 s each on 16 vCPUs (AMD EPYC, Intel Xeon).", "rev-vdW-DF2 single point on a slab, with a search for lower electronic states, 3 runs (120 to 168 atoms): 42 to 694 s each on 16 vCPUs (AMD EPYC, Intel Xeon).", "r²SCAN+rVV10 single point on a slab, with a search for lower electronic states, 2 runs (120 to 168 atoms): 413 to 437 s each on 16 vCPUs (Intel Xeon).", "optB88-vdW single point on a slab, with a search for lower electronic states, 2 runs (120 to 168 atoms): 58 to 197 s each on 16 vCPUs (AMD EPYC, Intel Xeon).", "RPBE single point on a slab, with a search for lower electronic states, 2 runs (120 to 168 atoms): 42 to 58 s each on 16 vCPUs (AMD EPYC).", "rev-vdW-DF2 force constants of an adsorbate by finite differences in the DFT code, 8 runs (168 atoms): 924 to 3,522 s each on 16 vCPUs (AMD EPYC, Intel Xeon)."]}